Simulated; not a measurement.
{"formula": "Ba2YReO6", "space_group": "Fm-3m", "property": "orbital make-up of the electronic states", "method": {"name": "r²SCAN, with Löwdin's projections of the states", "program": "our DFT code", "known_error": "In our tests on 61 crystals, our DFT code and VASP agreed within 0.05 eV on a centre and 1 point on a share nine times in ten, but another choice of orbitals often changes a share by 10 to 60% of itself, and typically moves a centre by 0.1 eV, or by 0.3 for an early metal's d and 0.7 for a metal's p."}, "notes": ["Our DFT code projects the states on free atoms' orbitals, made orthogonal by Löwdin's method, and our own script averages over energy, so counts and shares are approximate.", "A shell's centre is the mean energy of the middle 80% of its filled states, over all its element's atoms, and its marks are the means around their 10% and 90% points. Its count includes its share of the bonds, so a formally empty shell has one too.", "What a shell has below the lowest energy that is counted, as in the 2s bands of N, O and F, is left out, so its count can be short.", "Energies are from the Fermi level, and states are counted down to −12 eV, or −17 for Ba 5p. A shell may have gaps between its marks, so its centre is a mean and needn't be a level. Weight in a distant band can pull a mark far out, and the centre too.", "Densities of states are of both spins, and are converged to about 5%, except beside narrow peaks and in dips. Those at the Fermi level are averaged over about 0.1 eV, so beside a steep edge they take in its tail.", "The rest of the states lies in shells that aren't named, such as most elements' outer s, or in no orbital, as between the atoms. Most metals' empty p shells aren't projected on, so their neighbours' counts and shares take in part of that weight.", "The empty d shell of Ba is projected on for the shares, and not for the counts.", "The d shells of Ba and Y are wide enough to take in part of the neighbours' states, so their weight in the filled states and at the Fermi level can be too high.", "These states are calculated without spin–orbit coupling, which would split Ba 5p and Re 5d.", "The remaining notes are on the crystal's structure and ground state.", "Without a U, r²SCAN can turn an insulating oxide or halide with moments into a metal.", "The magnetic orders were compared without spin–orbit coupling, which is strong on Re, and can change which is lowest.", "r²SCAN can give a metal moments that are too large, or that the real one lacks, and can choose the wrong order."], "caution": "The crystal's structure or ground state is in some doubt; see the notes after the results.", "structure": {"cell": {"a": 8.384}, "sites": [["Ba", "8c", 0.25, 0.25, 0.25], ["Y", "4a", 0, 0, 0], ["Re", "4b", 0.5, 0.5, 0.5], ["O", "24e", 0.2655, 0, 0]], "relaxed_in": "r²SCAN", "starting_structure": "a calculated one from the Materials Project"}, "values": {"filled_shells": {"Ba 5p": {"electrons_per_atom": 5.9, "centre_eV": -13.2, "lower_mark_eV": -13.4, "upper_mark_eV": -12.4}, "Y 4d": {"electrons_per_atom": 1.3, "centre_eV": -4.79, "lower_mark_eV": -6.9, "upper_mark_eV": -2.0}, "Re 5d": {"electrons_per_atom": 4.3, "centre_eV": -5.01, "lower_mark_eV": -7.0, "upper_mark_eV": -0.2}, "O 2p": {"electrons_per_atom": 5.0, "centre_eV": -4.4, "lower_mark_eV": -6.6, "upper_mark_eV": -3.0}}, "states_at_the_fermi_level_per_eV_per_atom": 0.4, "mean_states_per_eV_per_atom_in_ranges_from_the_fermi_level": {"−1.5 to 0 eV": 0.13, "−0.3 to 0 eV": 0.38, "0 to 0.3 eV": 0.31, "0 to 1.5 eV": 0.2}, "shares_at_the_fermi_level_percent": {"Re 5d": 57, "O 2p": 35, "Ba 5d": 4, "Y 4d": 1, "the rest": 3}, "states_at_the_fermi_level_per_eV_per_atom_of_its_element": {"Ba 5d": 0.09, "Y 4d": 0.052, "Re 5d": 2.29, "O 2p": 0.23}}, "ground_state": {"method": "r²SCAN", "program": "our DFT code", "energy_above_hull_meV_per_atom": 0, "magnetic_order": "ferromagnetic", "kind_of_order_is_decided_in_this_method": false}, "notes_on_the_results": {"notes": ["Within 1.5 eV of the Fermi level the density of states, per eV and atom and averaged over about 0.1 eV, is highest (0.44) at −0.05 eV. It stays above half of that from −0.38 to +0.28 eV. Unaveraged, it is under 0.002, as in a gap or a very light band, from about −2.52 to −0.97 eV.", "The remaining notes are on the crystal's structure and ground state.", "The magnetic order is undecided, since the lowest states are too close to rank with confidence.", "The Re ions lie on a symmetry axis and, by a rough count from the net moment, may have their d level partly filled. Uniform strains that split it led to no clearly lower state, but no run started from a Jahn–Teller distortion that alternates from ion to ion. So r²SCAN could have missed a gap that needs such a distortion, or an order of the orbitals or charges."]}, "run_times": {"this_property": ["Our DFT code, r²SCAN single point with density of states, 2 runs (10 atoms, 8×8×8 k-mesh, 14×14×14 k-mesh for the density of states, spin-polarised): 16 to 17 s each on 16 vCPUs (AMD EPYC).", "Of these, the runs added for the analysis of the shells (methods run: r²SCAN) used 4.3 vCPU-minutes.", "Of these, the runs added for the analysis of the Fermi level (methods run: r²SCAN) used 4.5 vCPU-minutes.", "A calculation may also rest on runs that weren't added for it."]}}